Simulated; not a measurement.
{"formula": "Mg2NiAu", "space_group": "P4/mmm", "property": "magnetic ground state among collinear orders", "method": {"name": "r²SCAN", "program": "dft", "known_error": "On metals of V to Ni other than oxides and halides in our tests, it told rightly whether a magnet has a net moment or is an antiferromagnet in 82 of 96, made strong magnets' net moments 14% too large on average, and gave moments to 13 of 22 that have no magnetic order. Its competing phases and elements may have used any of our builds. Put on one zero, their energies agreed within 0.13 meV per atom in nine of ten, but about one magnetic run in fifty ended in another state."}, "notes": ["The moments are spins alone, and a site's is that within a sphere whose radius is about 0.4 of its atom's shortest bond.", "The values with spin–orbit coupling rest on a further run, with no atom moved and the spins started along c. All the others leave it out.", "Plain r²SCAN's moments in the antiferromagnetic metals that we tested were about right where the measured ones are large, but 1 to 2 μB too high where those are about 2 μB or less. Plain r²SCAN also gives moments, small or large, to many metals that have no magnetic order."], "caution": "Some of these results are doubtful; see the notes after them.", "structure": {"cell": {"a": 3.126, "c": 6.4}, "sites": [["Mg", "2g", 0, 0, 0.2305], ["Ni", "1c", 0.5, 0.5, 0], ["Au", "1d", 0.5, 0.5, 0.5]], "relaxed_in": "r²SCAN", "starting_structure": "a calculated one from the Alexandria database"}, "values": {"magnetic_order": "antiferromagnetic", "kind_of_order_is_decided_in_this_method": false, "net_moment_μB_per_formula_unit": 0.0, "site_moments_μB": {"Ni": [0.35, -0.35]}, "with_spin_orbit": {"sizes_of_spin_moments_μB": {"Ni": 0.36}}, "without_it_on_the_same_k_points": {"sizes_of_spin_moments_μB": {"Ni": 0.36}}, "list_of_orders": [{"order": "parallel spins", "energy_meV_per_magnetic_atom": 0}, {"order": "the ground state's order (spins opposed in none of the Ni–Ni pairs at 6.29 Å and all at 6.33 Å)", "energy_meV_per_magnetic_atom": 0.0}, {"order": "no moments", "energy_meV_per_magnetic_atom": 4.9}]}, "ground_state": {"method": "r²SCAN", "program": "dft", "energy_above_hull_meV_per_atom": 78}, "notes_on_the_results": {"notes": ["By their coarse meshes of k-points, the list's energies can be several meV off.", "The magnetic order is undecided, since the lowest states are too close to rank with confidence. The values are for one of them. Spins are parallel out to 6.25 Å, and opposed in all of the Ni–Ni pairs at 6.40 Å and in none at 6.99 Å. The spins form alternating (001) layers, 6.4 Å apart. DFT often gives a metal weak moments that the real one lacks, so this one's may not be real.", "This is the lowest state found from seven collinear starts. The list's distances and energies, per Ni, are from rougher runs with fewer k-points, on the structure relaxed from parallel spins. With the two compared states relaxed and with the full k-points, this state lies 1.0 meV per Ni below parallel spins."]}}